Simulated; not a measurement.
{"formula": "Sr2Pd3PtZn4", "space_group": "P-4m2", "property": "orbital make-up of the electronic states", "method": {"name": "r²SCAN, with Löwdin's projections of the states", "program": "our DFT code", "known_error": "In our tests on 61 crystals, our DFT code and VASP agreed within 0.05 eV on a centre and 1 point on a share nine times in ten, but another choice of orbitals often changes a share by 10 to 60% of itself, and typically moves a centre by 0.1 eV, or by 0.3 for an early metal's d and 0.7 for a metal's p."}, "notes": ["Our DFT code projects the states on free atoms' orbitals, made orthogonal by Löwdin's method, and our own script averages over energy, so counts and shares are approximate.", "A shell's centre is the mean energy of the middle 80% of its filled states, over all its element's atoms, and its marks are the means around their 10% and 90% points. Its count includes its share of the bonds, so a formally empty shell has one too.", "In our tests against measurement (in arXiv:1505.05245 and arXiv:2007.11150), r²SCAN put the d states of Zn and Cd 1.6 to 3.2 eV too high.", "Energies are from the Fermi level, and states are counted down to −12 eV, or −17 for Zn 3d. A shell may have gaps between its marks, so its centre is a mean and needn't be a level. Weight in a distant band can pull a mark far out, and the centre too.", "Densities of states are of both spins, and are converged to about 5%, except beside narrow peaks and in dips. Those at the Fermi level are averaged over about 0.1 eV, so beside a steep edge they take in its tail.", "The empty d shell of Sr is projected on for the shares, and not for the counts.", "The d shell of Sr is wide enough to take in part of the neighbours' states, so its weight at the Fermi level can be too high.", "These states are calculated without spin–orbit coupling, which would split Pt 5d."], "caution": "Some of these results are doubtful; see the notes after them.", "structure": {"cell": {"a": 4.361, "c": 10.301}, "sites": [["Sr", "2g", 0, 0.5, 0.2421], ["Pd", "1a", 0, 0, 0], ["Pd", "2g", 0, 0.5, 0.6258], ["Pt", "1b", 0.5, 0.5, 0], ["Zn", "1c", 0.5, 0.5, 0.5], ["Zn", "1d", 0, 0, 0.5], ["Zn", "2g", 0, 0.5, 0.8725]], "relaxed_in": "r²SCAN", "starting_structure": "a calculated one from the Alexandria database"}, "values": {"filled_shells": {"Pd 4d": {"electrons_per_atom": 9.7, "centre_eV": -3.07, "lower_mark_eV": -4.6, "upper_mark_eV": -2.1}, "Pt 5d": {"electrons_per_atom": 9.4, "centre_eV": -3.08, "lower_mark_eV": -4.9, "upper_mark_eV": -1.9}, "Zn 3d": {"electrons_per_atom": 10.0, "centre_eV": -7.3, "lower_mark_eV": -7.5, "upper_mark_eV": -6.9}}, "states_at_the_fermi_level_per_eV_per_atom": 0.25, "mean_states_per_eV_per_atom_in_ranges_from_the_fermi_level": {"−1.5 to 0 eV": 0.31, "−0.3 to 0 eV": 0.25, "0 to 0.3 eV": 0.32, "0 to 1.5 eV": 0.46}, "shares_at_the_fermi_level_percent": {"Sr 4d": 21, "Pd 4d": 13, "Pt 5d": 5, "Zn 3d": 1, "the rest": 60}, "states_at_the_fermi_level_per_eV_per_atom_of_its_element": {"Sr 4d": 0.27, "Pd 4d": 0.1, "Pt 5d": 0.12, "Zn 3d": 0.005}}, "ground_state": {"method": "r²SCAN", "program": "our DFT code", "energy_above_hull_meV_per_atom": 34, "magnetic_order": "none"}, "notes_on_the_results": {"notes": ["Within 1.5 eV of the Fermi level the density of states, per eV and atom and averaged over about 0.1 eV, is highest (0.56) at +0.95 eV. Within 1.5 eV of the Fermi level it is lowest (0.23) at −0.05 eV.", "The rest of the states lies in shells that aren't named, such as most elements' outer s, or in no orbital, as between the atoms. At the Fermi level it is so large that the named shells are a poor description. Most metals' empty p shells aren't projected on, so their neighbours' counts and shares take in part of that weight."]}, "run_times": {"this_property": ["Our DFT code, r²SCAN single point with density of states, 2 runs (10 atoms, 256 k-points, 1,575-point k-mesh for the density of states): 29 to 31 s each on 16 vCPUs (AMD EPYC).", "Of these, the runs added for the analysis of the shells (methods run: r²SCAN) used 8.3 vCPU-minutes.", "Of these, the runs added for the analysis of the Fermi level (methods run: r²SCAN) used 7.7 vCPU-minutes.", "A calculation may also rest on runs that weren't added for it."]}}